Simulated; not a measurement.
{"formula": "LaMg3In4", "space_group": "P4/mmm", "property": "electric field gradients and quadrupole couplings", "method": {"name": "r²SCAN", "program": "dft", "known_error": "In our tests on 74 crystals, 83 quadrupole couplings of various elements lay typically 10% from the measured ones, and within 25% four times in five, though small ones can be far off."}, "notes": ["The gradients are for atoms at rest. Vzz is the tensor's principal value of largest size. A coupling is the size of eQVzz/h, for the isotope's tabulated quadrupole moment Q (Stone, IAEA, INDC(NDS)-0833, 2021). A site's number counts its element's sites in the structure's order.", "Spin–orbit coupling is left out, which can move the gradients at and beside In. In our tests it moved some heavy elements' by next to nothing, and Bi's in Bi₂Se₃ by over half."], "caution": "Some of these results are doubtful; see the notes after them.", "structure": {"cell": {"a": 4.86, "c": 8.385}, "sites": [["La", "1a", 0, 0, 0], ["Mg", "1b", 0, 0, 0.5], ["Mg", "1c", 0.5, 0.5, 0], ["Mg", "1d", 0.5, 0.5, 0.5], ["In", "4i", 0, 0.5, 0.272]], "relaxed_in": "r²SCAN", "starting_structure": "a calculated one from the Alexandria database"}, "values": {"sites": {"La": {"Vzz_1e21_V_per_m2": null}, "Mg1": {"Vzz_1e21_V_per_m2": -0.16, "asymmetry": 0.0, "isotope": "25Mg", "quadrupole_coupling_size_MHz": 0.752, "highest_NQR_line_MHz": 0.226}, "Mg2": {"Vzz_1e21_V_per_m2": 0.86, "asymmetry": 0.0, "isotope": "25Mg", "quadrupole_coupling_size_MHz": 4.15, "highest_NQR_line_MHz": 1.25}, "Mg3": {"Vzz_1e21_V_per_m2": -0.05, "asymmetry": 0.0, "isotope": "25Mg", "quadrupole_coupling_size_MHz": 0.253, "highest_NQR_line_MHz": 0.076}, "In": {"Vzz_1e21_V_per_m2": -4.04, "asymmetry": 0.93, "Vzz_axis": "along c", "isotope": "115In", "quadrupole_coupling_size_MHz": 75.4, "highest_NQR_line_MHz": 11.7}}}, "ground_state": {"method": "r²SCAN", "program": "dft", "energy_above_hull_meV_per_atom": 51, "magnetic_order": "none"}, "notes_on_the_results": {"notes": ["In 10²¹ V/m², Vzz comes out as +0.05 (asymmetry 0.00) at La. That isn't given as a value, since it changes much with the k-points.", "By Löwdin's projections, In's p orbital along the axis of Vzz holds 0.95 electrons, and the two across it 0.80 each on average. These counts move charge from anions to cations, so they compare only between sites with like neighbours, and to about 0.03 electron. In our tests an imbalance of under 0.2 electron followed the gradient poorly.", "At Mg1, Mg2 and Mg3, a coarser mesh of k-points may change the gradient by up to a quarter, or by 0.04 × 10²¹ V/m² where it is small.", "Where the asymmetry is near 1, Vzz's sign and axis say little."]}, "run_times": {"this_property": ["r²SCAN single point with electric field gradients (8 atoms, 2,016 k-points): 13 s on 16 vCPUs (AMD EPYC).", "r²SCAN single point with electric field gradients (8 atoms, 968 k-points): 25 s on 4 vCPUs (AMD EPYC).", "r²SCAN single point (8 atoms, 400 k-points): 18 s on 4 vCPUs (AMD EPYC).", "Together these used 6.3 vCPU-minutes."]}}